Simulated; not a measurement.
{"formula": "SrMn(PO4)2", "space_group": "C2/m", "property": "altermagnetism and spin splitting", "method": {"name": "r²SCAN+U (U = 1.7 eV on Mn)", "program": "dft", "known_error": "Its classing of a given order agreed with a second analysis for all 137 antiferromagnets in our tests, so it is as sure as the calculated order and structure."}, "notes": ["These values belong to the calculated collinear order, which may well not be the real one, and another order would have others.", "In the calculated order, spins are opposed in half of the Mn–Mn pairs at 4.69 Å and in all at 5.12 Å. The real crystal's pattern can be another.", "The remaining notes are on the crystal's structure and ground state.", "In our tests on oxides, the gap in r²SCAN with a U missed measured ones by 0.5 eV on average, and was about as often too wide as too narrow.", "r²SCAN+U can choose the wrong magnetic order, or give one to a crystal that really has none."], "values": {"is_altermagnet": false, "largest_spin_moment_within_a_sphere_μB": 2.54}, "structure": {"cell": {"a": 7.866, "b": 5.122, "c": 7.31, "beta": 94.16}, "sites": [["Sr", "2a", 0, 0, 0], ["Mn", "2c", 0, 0, 0.5], ["P", "4i", 0.3686, 0, 0.7062], ["O", "4i", 0.2338, 0, 0.5455], ["O", "4i", 0.3086, 0, 0.8976], ["O", "8j", 0.017, 0.2535, 0.3115]], "relaxed_in": "r²SCAN+U (U = 1.7 eV on Mn)", "starting_structure": "a calculated one from the Open Quantum Materials Database"}, "ground_state": {"method": "r²SCAN+U", "program": "dft", "energy_above_hull_meV_per_atom": 0, "magnetic_order": "antiferromagnetic"}, "notes_on_the_results": {"notes": ["It isn't an altermagnet, since a translation takes one spin's atoms to the other's, which makes the two spins' bands the same at every k-point. None of the orders that were searched is one."]}}